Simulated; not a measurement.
{"formula": "IrPdAl2", "space_group": "P4/mmm", "property": "plasma frequency and Fermi velocity", "method": {"name": "r²SCAN", "program": "The DFT code and BoltzTraP2 26.3.1", "known_error": "In our tests on 28 metals, its plasma frequencies missed the measured ones by 13% in the median and were mostly too high, most of all in the magnets Fe and FeSn, at 1.7 and 2.6 times the measured."}, "notes": ["BoltzTraP2 interpolated the bands from 312 irreducible k-points. The sums over the Fermi surface are at 300 K, without spin–orbit coupling. The plasma frequency is Drude's, unscreened. All electrons are taken to have one mean free path λ, which isn't calculated. Correlations that make electrons heavier are left out."], "structure": {"cell": {"a": 2.913, "c": 6.537}, "sites": [["Ir", "1a", 0, 0, 0], ["Pd", "1b", 0, 0, 0.5], ["Al", "2h", 0.5, 0.5, 0.2416]], "relaxed_in": "r²SCAN", "starting_structure": "a calculated one from the Alexandria database"}, "values": {"plasma_frequency_eV": 6.11, "rms_fermi_velocity_1e5_m_per_s": 9.79, "resistivity_times_mean_free_path_1e-16_ohm_m2": 13.2, "lowest_plasma_frequency_eV": 5.38, "highest_plasma_frequency_eV": 7.36, "resistivity_times_mean_free_path_along_best_axis_1e-16_ohm_m2": 9.98, "resistivity_times_mean_free_path_along_worst_axis_1e-16_ohm_m2": 15.8}, "ground_state": {"method": "r²SCAN", "program": "dft", "energy_above_hull_meV_per_atom": 21, "magnetic_order": "none"}, "notes_on_the_results": {"notes": ["The plasma frequency is 5.38 eV in the ab plane and 7.36 along c, with a root mean square of 6.11. On their own k-mesh, these sums have 0.21 states per eV and atom at the Fermi level.", "The resistivity times λ is 15.8 × 10⁻¹⁶ Ω m² in the ab plane and 9.98 along c, with a harmonic mean of 13.2."]}, "run_times": {"this_property": ["r²SCAN single point with band energies, 3 runs (4 atoms, 768 k-points): from 8 s (bands at 320 k-points) to 11 s (bands at 312 k-points) on 4 vCPUs (AMD EPYC), summing to 29 s.", "BoltzTraP2, band interpolation and Boltzmann transport, 2 runs (4 atoms): 7 s (5 bands, 126 irreducible k-points) and 7 s (3 bands, 312 irreducible k-points) on 4 vCPUs (AMD EPYC).", "Together these used 2.9 vCPU-minutes."]}}